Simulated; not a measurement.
{"formula": "Ca2TiWO6", "space_group": "P2_1/c", "property": "electric field gradients and quadrupole couplings", "method": {"name": "r²SCAN+U (U = 1.4 eV on Ti and 3 eV on W)", "program": "dft", "known_error": "In our tests on 74 crystals, none a known magnet or with a U, 83 quadrupole couplings lay typically 10% from the measured ones, but small ones can be far off, and in four salts with nearly degenerate d orbitals Fe's Mössbauer splittings were mostly 1.6 to 3 times too large."}, "notes": ["The gradients are for atoms at rest. Vzz is the tensor's principal value of largest size. A coupling is the size of eQVzz/h, for the isotope's tabulated quadrupole moment Q (Stone, IAEA, INDC(NDS)-0833, 2021). A site's number counts its element's sites in the structure's order.", "Spin–orbit coupling is left out, which can move the gradients at and beside W. In our tests it moved some heavy elements' by next to nothing, and Bi's in Bi₂Se₃ by over half.", "We haven't compared a gradient at W with measurement, so the known error doesn't cover it.", "The remaining notes are on the crystal's structure and ground state.", "The gap in r²SCAN+U may be too narrow, but a U on Mo or W can also open a gap in a crystal that is really a metal.", "The magnetic orders were compared without spin–orbit coupling, which is strong on W, and can change which is lowest.", "r²SCAN+U can choose the wrong magnetic order, or give one to a crystal that really has none."], "caution": "The crystal's structure or ground state is in some doubt; see the notes after the results.", "structure": {"cell": {"a": 5.43, "b": 5.567, "c": 9.44, "beta": 125.44}, "sites": [["Ca", "4e", 0.2626, 0.0487, 0.7488], ["Ti", "2a", 0, 0, 0], ["W", "2d", 0.5, 0, 0.5], ["O", "4e", 0.1596, 0.0254, 0.2478], ["O", "4e", 0.2444, 0.7165, 0.0481], ["O", "4e", 0.3397, 0.2068, 0.0458]], "relaxed_in": "r²SCAN+U (U = 1.4 eV on Ti and 3 eV on W)", "starting_structure": "a calculated one from the Materials Project"}, "values": {"sites": {"Ca": {"Vzz_1e21_V_per_m2": -1.95, "asymmetry": 0.2, "isotope": "43Ca", "quadrupole_coupling_size_MHz": 1.93, "highest_NQR_line_MHz": 0.411}, "Ti": {"Vzz_1e21_V_per_m2": -3.08, "asymmetry": 0.46, "Vzz_axis": "towards a neighbouring O", "isotope": "49Ti", "quadrupole_coupling_size_MHz": 18.4, "highest_NQR_line_MHz": 3.85}, "W": {"Vzz_1e21_V_per_m2": -18.9, "asymmetry": 0.23}, "O1": {"Vzz_1e21_V_per_m2": 3.08, "asymmetry": 0.38, "isotope": "17O", "quadrupole_coupling_size_MHz": 1.91, "highest_NQR_line_MHz": 0.557}, "O2": {"Vzz_1e21_V_per_m2": 3.69, "asymmetry": 0.49, "isotope": "17O", "quadrupole_coupling_size_MHz": 2.29, "highest_NQR_line_MHz": 0.658}, "O3": {"Vzz_1e21_V_per_m2": 3.38, "asymmetry": 0.59, "isotope": "17O", "quadrupole_coupling_size_MHz": 2.1, "highest_NQR_line_MHz": 0.593}}}, "ground_state": {"method": "r²SCAN+U", "program": "dft", "energy_above_hull_meV_per_atom": 51, "magnetic_order": "antiferromagnetic"}, "notes_on_the_results": {"notes": ["The gradients are those of the magnetic state, whose order, uneven filling of the orbitals or slight distortion can give a site a gradient or an asymmetry that the structure's symmetry forbids. Where it makes a site's atoms differ, the largest is given. Vzz runs from −18.9 to −15.7 at W. An NQR line leaves out the hyperfine field of that order, which would split it.", "The remaining notes are on the crystal's structure and ground state.", "The lowest calculated mixture of competing phases rests on the fitted energy of W, with which that metal's compounds are usually off by 0.1 eV for each of its atoms, and seldom by over 0.3. Alloys and other metal-rich compounds of W are left out in r²SCAN+U, and one of them might lower the mixture.", "The electrons with a U may settle in several states, and this is the lowest that a search found in this cell."]}, "run_times": {"this_property": ["r²SCAN+U single point with electric field gradients (40 atoms, 96 k-points, spin-polarised): 1.8 min on 16 vCPUs (AMD EPYC)."]}}